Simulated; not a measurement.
{"material": "amorphous ZnSnO₃", "nominal_atomic_percent": {"O": 60.0, "Sn": 20.0, "Zn": 20.0}, "how_its_cells_were_made": "The learned potential PET-MAD-S 1.6 cooled 6 melts of about 100 atoms (starting temperature 3100 to 3600 K) at 67 to 78 K/ps, with its pressure corrected to DFT's, to 45% of their starting temperature, and then to 300 K in a few ps. VASP, in r²SCAN+rVV10 without spin, then relaxed each glass's atoms and volume at 0 K. Springs kept the hot anions from pairing. So fast a quench leaves more disorder than a real glass has, and the composition may really crystallise or unmix.", "cell": "Number 5 of 6. One cell's values scatter about the glass's.", "atoms_in_the_cell": {"O": 60, "Sn": 20, "Zn": 20}, "structure": {"method": "A learned potential's quench, last relaxed in r²SCAN+rVV10 by our DFT code.", "cubic_cell_side_angstrom": 10.685, "positions_angstrom": {"O": [[0.25, 2.67, 0.81], [1.48, 3.54, 3.46], [4.41, 6.49, 6.17], [3.57, 3.07, 9.62], [3.96, 5.17, 3.41], [6.56, 2.95, 8.9], [7.71, 8.56, 2.14], [8.4, 0.47, 5.53], [8.73, 4.78, 9.26], [1.09, 8.38, 9.23], [1.33, 7.58, 6.4], [0.65, 5.84, 9.43], [6.06, 8.52, 7.69], [3.57, 1.98, 4.43], [3.41, 9.57, 7.04], [3.86, 7.78, 9.15], [8.09, 3.99, 6.13], [6.95, 8.68, 5.07], [5.3, 10.49, 2.36], [5.75, 5.78, 9.84], [10.24, 5.32, 1.16], [3.72, 0.19, 10.04], [6.63, 5.79, 7.27], [6.84, 5.82, 4.22], [10.58, 1.1, 3.2], [0.9, 3.32, 8.65], [8.9, 0.02, 0.26], [1.94, 10.54, 1.94], [10.25, 5.38, 5.52], [6.44, 1.03, 10.6], [2.52, 1.68, 7.36], [7.66, 1.0, 2.52], [10.34, 9.06, 4.19], [3.15, 5.52, 8.64], [1.88, 0.18, 4.76], [5.77, 3.35, 3.94], [4.61, 3.44, 6.79], [9.1, 7.39, 7.34], [5.26, 6.79, 1.94], [5.56, 3.74, 1.03], [7.91, 10.3, 8.28], [1.46, 6.86, 3.22], [8.43, 2.84, 0.24], [5.41, 0.2, 5.24], [0.01, 2.1, 5.91], [10.54, 8.3, 1.11], [5.81, 9.17, 10.58], [5.33, 0.59, 7.85], [9.29, 6.71, 3.4], [0.16, 10.37, 7.0], [0.73, 0.5, 9.62], [7.56, 5.43, 1.43], [2.31, 4.34, 6.02], [3.03, 2.17, 1.48], [2.87, 8.19, 0.99], [9.25, 2.08, 8.16], [2.61, 5.54, 0.98], [8.08, 7.47, 10.34], [3.78, 8.31, 3.98], [8.95, 3.42, 3.39]], "Sn": [[1.96, 1.57, 3.1], [3.51, 0.6, 5.96], [4.71, 9.53, 8.84], [3.35, 6.95, 2.53], [9.29, 2.09, 1.98], [10.42, 4.19, 10.18], [8.65, 5.03, 4.39], [6.89, 10.17, 6.53], [10.49, 0.16, 5.06], [4.97, 1.75, 9.49], [0.49, 1.46, 7.9], [2.76, 3.74, 7.88], [3.96, 3.9, 4.92], [9.04, 6.99, 1.34], [8.14, 1.25, 9.53], [7.05, 10.2, 1.21], [5.92, 4.98, 2.62], [2.22, 6.93, 10.13], [4.91, 6.38, 8.13], [7.08, 4.36, 10.41]], "Zn": [[1.55, 9.2, 7.56], [3.72, 10.01, 1.21], [6.24, 6.94, 5.67], [5.92, 1.52, 3.37], [8.49, 8.5, 3.91], [10.61, 9.6, 10.4], [6.44, 3.82, 7.09], [0.65, 3.81, 5.19], [8.05, 8.32, 8.66], [6.18, 7.32, 0.32], [8.73, 2.24, 6.21], [0.17, 7.0, 7.93], [3.08, 7.76, 5.69], [5.41, 9.27, 3.89], [3.59, 3.88, 0.78], [0.3, 7.12, 4.82], [1.03, 5.04, 2.35], [8.6, 5.55, 7.48], [1.82, 1.33, 0.22], [0.94, 8.94, 2.54]]}}, "density": {"method": "The volume that VASP's r²SCAN+rVV10 gave after the learned potential's quench.", "known_error": "It was 4% from the measured density (root mean square) in 45 oxide glasses and dense films.", "g_per_cm3": 6.32}, "thermal_conductivity": {"method": "Calculated by the harmonic theory of Allen and Feldman, in r²SCAN+rVV10 without spin, by our plane-wave PAW DFT code. That relaxed the cell's atoms again at its volume, to 0.003 eV/Å, and found its force constants by perturbation theory, at 500 eV and Γ. They were interpolated to 4×4×4 wavevectors, with the long-ranged forces of the Born charges. A mode's diffusivity sums its couplings to the others by the heat flux, and we gave that sum's delta function a Gaussian's standard deviation of 1 meV, which is four spacings of the lower half of the modes. The modes have Bose–Einstein statistics, and the structure is frozen at every temperature. Anharmonicity, the long free paths of sound waves, any electrons' heat and a film's interfaces are left out.", "known_error": "It usually reads low, and it failed its check on films. For about 55 bulk oxide glasses at room temperature, it gave a median 0.8 of the measured value, and 0.65 to 1.1 for eight in ten. About a quarter of those were measured as diffusivities, which we multiplied by our own heat capacities. For 19 oxide and nitride films the median was 0.8 too, but that range was 0.5 to 1.6, and it predicted the changes between one laboratory's films no better than assuming none. In–Zn and In–Ga–Zn oxides read 0.45 to 0.75, and no oxide of Hf or Zr could be checked. Other temperatures are nearly unchecked, and the cold values can be much lower still, as Si₃N₄'s was at 100 K.", "at_300_k_w_per_m_k": 0.844, "along_x_y_and_z_at_300_k_w_per_m_k": [0.845, 0.82, 0.868], "by_temperature_w_per_m_k": {"100 K": 0.481, "150 K": 0.626, "200 K": 0.726, "250 K": 0.796, "300 K": 0.844, "400 K": 0.903, "500 K": 0.936, "600 K": 0.955}}, "dielectric_response": {"method": "Perturbation theory in r²SCAN+rVV10 by our DFT code, on a shifted 2×2×2 mesh, with the ions' part from the harmonic modes at Γ. One soft mode can dominate that part in a cell.", "known_error": "These weren't themselves checked against measurements. In 356 oxide cells both constants were a median 2% above those of a method in VASP, whose static constant erred by about 25% against measured oxides. That one was 1.6 to 1.8 times too high for five of nine films with much La or Zr, and only 0.4 to 0.6 of the four highest measured constants, those of Nb₂O₅, SrTa₂O₆, LaLuO₃ and a bismuth borate.", "electronic_dielectric_constant": 4.33, "static_dielectric_constant": 19.1, "mean_born_charges_e": {"O": -2.07, "Sn": 4.04, "Zn": 2.18}}, "run_times": ["r²SCAN+rVV10 relaxation, perturbation theory with a field and Allen–Feldman sums in our DFT code (100 atoms): 583 s on 16 vCPUs (AMD EPYC)."]}